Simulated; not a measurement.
{"formula": "CoSbS", "space_group": "Pmn2_1", "property": "optical response and colour of a metal", "method": {"name": "r²SCAN", "program": "dft", "known_error": "In our tests on 21 metals, its reflectance near 633 nm missed the measured one by 4 percentage points in the median, but by 19 to 28 in copper, TiN and AuAl₂, and in an earlier test by 38 in VN."}, "notes": ["The spectrum is that of independent particles, without local fields or spin–orbit coupling. The free electrons' damping isn't calculated, but taken as 0.1 eV. The transitions between bands are smeared by 0.1 eV, and their lifetimes, which would smooth peaks and dips, are left out.", "A reflectance is a flat surface's at normal incidence, and the colour is that of its mirror reflection in daylight. They and ε are means over polarisations. The film is free-standing and has that mean ε, and the sunlight is AM1.5G. The sphere is far smaller than the wavelength, and a value for a range is a mean over photon energy. The dip is the lowest clear local minimum from 390 to 750 nm, and its place is only rough.", "The remaining notes are on the crystal's structure and ground state.", "A real form can lie above another if it is made at high pressure or temperature. DFT can also misrank two forms, as r²SCAN puts rutile above anatase, and hcp Co above bcc."], "caution": "Some of these results are doubtful; see the notes after them.", "structure": {"cell": {"a": 3.624, "b": 4.844, "c": 5.817}, "sites": [["Co", "2a", 0, 0.2199, 0], ["Sb", "2a", 0, 0.4638, 0.3736], ["S", "2a", 0, 0.0433, 0.6351]], "relaxed_in": "r²SCAN", "starting_structure": "a measured one from the Crystallography Open Database"}, "values": {"unscreened_plasma_energy_of_free_electrons_eV": null, "polarisation_of_plasmon_and_onset": "none, as they are those of the mean ε", "lowest_plasmon_eV": null, "interband_onset_eV": 0.87, "reflectance_percent": {"450 nm": 45, "550 nm": 47, "633 nm": 50, "650 nm": 50}, "permittivity_at_633_nm": {"ε1": 18, "ε2": 21}, "dip_in_reflectance": {"wavelength_nm": 440, "reflectance_percent": 44}, "interband_ε2": {"0.5 eV": 0.0, "0.75 eV": 0.47, "1 eV": 2.0, "1.25 eV": 6.3, "1.5 eV": 13, "2 eV": 20, "3 eV": 16, "5 eV": 11}, "colour_CIELAB": {"L*": 75, "a*": 0, "b*": 3, "C*": 3}, "sunlight_absorbed_by_an_opaque_piece_percent": 53, "daylight_through_a_10_nm_film_percent": 22, "width_of_hyperbolic_range_eV": 0.0, "absorption_of_a_small_sphere_in_water_um2_per_um3": {"400 to 700 nm": 8.3, "700 to 1350 nm": 1.4}, "mean_interband_ε2_from_800_to_2500_nm": 4.1}, "ground_state": {"method": "r²SCAN", "program": "dft", "energy_above_hull_meV_per_atom": 10, "magnetic_order": "none"}, "notes_on_the_results": {"notes": ["In this method it is a semimetal, whose few free carriers depend on how the Fermi level is smeared. Their plasma energy comes out about 0.4 eV (0.4 along a, 0.3 along b and 0.3 along c), which is too rough to count as a value, and the plasmon gets none either.", "Up to 8 eV, the mean ε₂ of the transitions between bands has local peaks of 21 at 2.0 eV and 19 at 3.8 eV. It first reaches 1 at 0.87 eV.", "At 633 nm, depending on the polarisation, it reflects 49% along a, 50% along b and 52% along c, a contrast of 3 points.", "The absorption of a small sphere of it in water has no strong, clear peak between 0.5 and 5 eV, but rises to 49 μm² per μm³ by 5 eV. The sphere's plasmon needs ε₁ near −3.5 and a small ε₂.", "From 4.04 eV to 4.75 eV, ε₁ is negative for one polarisation and positive for another, and that is the widest of several such stretches. But to count as hyperbolic it has to be larger in size than ε₂ in both, and no such range is 0.05 eV wide. Within that stretch it comes nearest at 4.32 eV, where ε is −2.2 + 14i along a, 2.6 + 17i along b and −2.1 + 19i along c.", "The remaining notes are on the crystal's structure and ground state.", "The crystal lies 10 meV per atom above another structure of this formula, a measured one (COD 9004094) in space group Pbca.", "The ground state's bands, in r²SCAN, touch or overlap only slightly, and that functional can close a real gap."]}, "run_times": {"this_property": ["r²SCAN single point with independent-particle optics (6 atoms, 588 k-points, 41 empty bands): 21 min on 4 vCPUs (AMD EPYC)."]}}